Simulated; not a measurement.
{"formula": "RbCo2ScCl8", "space_group": "C2/m", "property": "relaxed structure and formation energy", "method": {"name": "r²SCAN+U+rVV10 (U = 2.3 eV on Co)", "program": "dft", "known_error": "On oxides and halides with a U in our tests, it missed measured formation enthalpies by 0.03 eV per atom and volumes by 2% on average. Its competing phases and elements may have used any of our builds. Put on one zero, their energies agreed within 0.13 meV per atom in nine of ten, but about one magnetic run in fifty ended in another state."}, "notes": ["A learned potential took the relaxation's first steps, and DFT finished it. No distortion of lower symmetry was looked for, except any that an order of spins or orbitals brings, so the crystal may be unstable against one.", "The hull is built from a list of measured and predicted phases of these elements, in the same method. Most of those were relaxed by a learned potential and then loosely by DFT, which in a few left the potential's cell as it was.", "The energies of the metals with a U, and of O₂, F₂ and Cl₂, each have a shift that is fitted to measured formation enthalpies.", "A label such as Cl1 counts that element's sites, in the structure's order.", "Our list of phases has no other structure of this formula, so none was compared.", "In our tests on five chlorides and bromides, the gap in r²SCAN with a U was up to 1.5 eV too narrow.", "r²SCAN+U+rVV10 can choose the wrong magnetic order, or give one to a crystal that really has none."], "caution": "Some of these results are doubtful; see the notes after them.", "values": {"formation_energy_eV_per_atom": -1.661, "energy_above_hull_meV_per_atom": 81, "band_gap_eV": 3.13, "gap_is_direct": false, "least_direct_gap_eV": 3.17, "density_g_per_cm3": 2.74, "volume_Å3_per_atom": 26.88, "magnetic_order": "antiferromagnetic", "kind_of_order_is_decided_in_this_method": true, "net_moment_μB_per_formula_unit": 0.0, "dimensions_of_bonding": 3, "is_polar": false, "nearest_neighbours_Å": {"Co–Cl": 2.21, "Sc–Cl": 2.47, "Rb–Cl": 3.31}, "neighbours": {"Rb": "10 Cl (4 at 3.31, 2 at 3.41 and 4 at 3.98 Å) [2 more Cl at 4.77 Å]", "Co": "4 Cl (1 at 2.21, 1 at 2.30 and 2 at 2.32 Å) [CoCl₄ tetrahedron, angles 101 to 120°]", "Sc": "6 Cl (2 at 2.47 and 4 at 2.50 Å) [ScCl₆ octahedron]", "Cl1": "1 Co at 2.30 Å and 1 Sc at 2.47 Å (Co–Cl–Sc 120°)", "Cl2": "1 Co at 2.21 Å and 3 Rb (1 at 3.41 and 2 at 3.98 Å)", "Cl3": "1 Co at 2.32 Å, 1 Sc at 2.50 Å (Co–Cl–Sc 124°) and 1 Rb at 3.31 Å"}, "lowest_mixture_of_other_formulas": [{"formula": "CoCl2", "space_group": "R-3m", "share_of_atoms": 0.5, "formation_energy_eV_per_atom": -1.06, "structure_is_from": "the Materials Project"}, {"formula": "Rb3Sc2Cl9", "space_group": "R-3c", "share_of_atoms": 0.389, "formation_energy_eV_per_atom": -2.423, "structure_is_by_analogy": true}, {"formula": "ScCl3", "space_group": "R-3", "share_of_atoms": 0.111, "formation_energy_eV_per_atom": -2.426, "structure_is_from": "the Materials Project"}], "energy_above_that_mixture_meV_per_atom": 81}, "structure": {"cell": {"a": 10.15, "b": 7.045, "c": 9.146, "beta": 99.4}, "sites": [["Rb", "2a", 0, 0, 0], ["Co", "4i", 0.3909, 0, 0.7117], ["Sc", "2c", 0, 0, 0.5], ["Cl", "4i", 0.2419, 0, 0.4934], ["Cl", "4i", 0.3185, 0, 0.9263], ["Cl", "8j", 0.0336, 0.246, 0.6996]], "relaxed_in": "r²SCAN+U+rVV10 (U = 2.3 eV on Co)", "before_relaxation": {"source": "a calculated one from the Alexandria database", "space_group": "C2/m", "cell": {"a": 10.505, "b": 7.134, "c": 9.643, "beta": 95.54}, "sites": [["Rb", "2a", 0, 0, 0], ["Co", "4i", 0.3786, 0, 0.7035], ["Sc", "2c", 0, 0, 0.5], ["Cl", "4i", 0.2374, 0, 0.5096], ["Cl", "4i", 0.3085, 0, 0.9095], ["Cl", "8j", 0.0109, 0.2452, 0.6902]]}}, "notes_on_the_results": {"notes": ["The lowest orders that were compared lie within 1 meV per magnetic atom of each other, so in this method the crystal would order only below about 10 K, if at all, unless other pairs of spins couple more strongly.", "Through its 4 Cl, Co shares corners with 3 Sc. Through its 6 Cl, Sc shares corners with 6 Co. That count leaves out Rb.", "The formation energy is relative to bcc Rb, Co's fitted energy, hcp Sc (ferromagnetic in r²SCAN+rVV10, unlike the real metal; the moments lower that metal by about 40 meV per Sc atom) and Cl₂'s fitted energy.", "Occupations of the d shells' natural orbitals, out of 1 for each spin, with U = 2.3 eV on Co: Co, majority 1.00 × 4, 0.99 and minority 0.99 × 2, 0.12, 0.10 × 2.", "The electrons with a U may settle in several states, and this is the lowest that a search found in this cell.", "The band gap is indirect, from the zone-boundary point k = (0, 0, 0.5) to the zone-boundary point k = (1, 0, 0). The least direct gap lies at the zone-boundary point k = (1, 0, 0). Here k is in the reciprocal axes of the conventional cell."]}, "run_times": {"relaxation_and_ground_state": ["The learned potential PET-OMat, first guess at the structure, which DFT may not use (12 atoms): 8 s on 4 vCPUs (Intel Xeon).", "r²SCAN+U+rVV10 single point, 11 runs (12 atoms): from 12 s (24 k-points, light settings) to 23 s (24 k-points, spin-polarised, light settings) on 4 vCPUs (Intel Xeon), summing to 3.2 min.", "r²SCAN+U+rVV10 single point, 19 runs (spin-polarised): from 9 s (12 atoms, 63 k-points, light settings) to 26 s (24 atoms, 18 k-points, light settings) on 16 vCPUs (Intel Xeon), summing to 5.7 min.", "r²SCAN+U+rVV10 search for the lowest filling of the orbitals, 2 runs (12 atoms, 9 k-points, spin-polarised, light settings): 41 s to 3.2 min each on 4 vCPUs (Intel Xeon).", "r²SCAN+U+rVV10 relaxation, 2 runs (12 atoms, 30 k-points, spin-polarised): 10 s (2 steps) and 17 s (7 steps) on 16 vCPUs (Intel Xeon).", "r²SCAN+U+rVV10 single point with band energies, 2 runs (12 atoms, 120 k-points, spin-polarised): 39 s (bands at 75 k-points) and 54 s (bands at 51 k-points) on 16 vCPUs (Intel Xeon).", "Together these used 2.5 vCPU-hours."]}}